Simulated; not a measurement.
{"material": "AlN with Zn on 25% of the cation sites and Ti on 25% of the cation sites, stress-free", "wanted": "its permittivity, stiffness and piezoelectric constants", "series": ["AlN with 12 X on cation sites and 12 Ti on cation sites, in a cell of 48 formula units, stress-free: the element X changes", "AlN with n Zn on cation sites and n Ti on cation sites, in a cell of 48 formula units, stress-free: the number n changes", "AlN with 12 Zn on cation sites and 12 X on cation sites, in a cell of 48 formula units, stress-free: the element X changes"], "method": "Plane-wave PAW DFT in our DFT code, at 0 K, in a neutral periodic cell of 48 formula units, Al24Zn12Ti12N48, with a smooth cutoff centred at 570 eV (510 in HSE06). Structures were searched with the learned potential PET-MAD, and relaxed on the forces of r²SCAN+rVV10. The cations are in one fixed quasi-random arrangement. The cell's a and c are relaxed, and it keeps its hexagonal shape. Values in r²SCAN, PBEsol, LDA and HSE06 are each relaxed again in that functional, on its own lattice. Gaps are between the last filled and the first empty level on four k-points that include Γ, after a search for lower electronic states. Optical permittivities and Born charges are by perturbation theory, on k-points that our DFT code refines. The ions' harmonic response, the stiffness and the Berry phases are by finite differences on the k-point (¼, ¼, ¼), and in HSE06 on those four points.", "definitions": "Permittivities are relative and at fixed strain, stiffnesses are at fixed field, and piezoelectric constants are the proper ones. All are those of one domain, with no part from moving walls, hopping defects or a change of phase. Axis 3 is c, from a cation to the anion that it bonds along c, and the tensors are averaged about it. d33f = e33/C33 and e31f = e31 − e33·C13/C33 are a clamped film's, kt² = e33²/(e33² + ε₀·ε33·C33), and the sound speed is the longitudinal one at open circuit. The effective polar frequency is that at which one vibration with all the Born charges' strength would give the ions' part of the permittivity. The shifts are means along axis 3, for a field or a strain along it, and linearity is tested only there. Coordinations are Hoppe's effective ones.", "known_errors": ["Mean errors of r²SCAN+rVV10 against measurements at room temperature, with marks that were set beforehand: undoped wurtzites' stiffness, 5% on 15 values (mark 10%); undoped wurtzites' piezoelectric constants, 17% on 6 values (mark 20%); undoped wurtzites' static permittivity, 8% on 5 values (mark 15%); AlScN's stiffness, 5% on 14 values (mark 10%) and 8% on 6 changes with doping (mark 50%); AlScN's piezoelectric constants e, 10% on 11 values (mark 20%) and 22% on 2 changes with doping (mark 50%); AlScN's piezoelectric constants d, 13% on 7 values (mark 30%); d33 in wurtzite alloys other than AlScN, 57% on 4 values (mark 30%), which misses; their gain in d33, 37% on 6 changes with doping (mark 50%); AlN alloys' coupling, 36% on 7 values (mark 30%) and 65% on 2 changes with doping (mark 50%), which misses; AlN alloys' sound speed, 6% on 5 values (mark 7%) and 20% on 3 changes with doping (mark 50%); AlN alloys' static permittivity, 19% on 8 values (mark 20%); wurtzites' optical permittivity, 12% on 11 values (mark 10%) and 37% on 5 changes with doping (mark 50%), which misses.", "For AlN and its alloys alone, the sizes were off by these amounts: static permittivity −35 to +15% (9 values); constants e −13 to +24% (14 values); constants d −22 to +28% (9 values); coupling −4 to +94% (7 values); stiffness −16 to +14% (19 values); optical permittivity −6 to −3% (3 values).", "Most alloys' measured values are films' or resonators', and laboratories differ by up to about half, so that error may not all be the method's. Strained films, GaN's piezoelectric constants and hosts other than AlN, GaN and ZnO weren't checked against measurements.", "Against denser k-meshes, in three alloys, the semilocal permittivities, stiffnesses and e33 moved by 0.2% at most, and the shears' e by under 2%.", "In 8 polar cells VASP, along our DFT code's patterns of shifts, differed on average by 12.6% in the ions' part of ε33, 1.2% in e33 and 0.3% in C33.", "In 12 nitride alloys, the standard deviation between two or three quasi-random arrangements was 0 to 8% in e33, 1 to 12% in d33f and 0 to 5% in ε33."], "phases": {"wurtzite": {"static_permittivity_33": {"r²SCAN+rVV10": 13.2, "r²SCAN": 13.25, "PBEsol": 14.27, "LDA": 13.96, "HSE06": 12.97}, "static_permittivity_11": {"r²SCAN+rVV10": 10.85, "r²SCAN": 10.92, "PBEsol": 11.62, "LDA": 11.36, "HSE06": 10.61}, "optical_permittivity_33": {"r²SCAN+rVV10": 6.11, "r²SCAN": 6.07, "PBEsol": 6.78, "LDA": 6.76, "HSE06": 5.58}, "optical_permittivity_11": {"r²SCAN+rVV10": 5.82, "r²SCAN": 5.79, "PBEsol": 6.4, "LDA": 6.38, "HSE06": 5.36}, "e33_C_per_m2": {"r²SCAN+rVV10": 1.59, "r²SCAN": 1.5, "PBEsol": 1.67, "LDA": 1.79, "HSE06": 1.52}, "e31_C_per_m2": {"r²SCAN+rVV10": -0.48, "r²SCAN": -0.45, "PBEsol": -0.52, "LDA": -0.56, "HSE06": -0.44}, "e15_C_per_m2": {"r²SCAN+rVV10": -0.21, "r²SCAN": -0.19, "PBEsol": -0.23, "LDA": -0.25, "HSE06": -0.18}, "d33_pm_per_V": {"r²SCAN+rVV10": 9.5, "r²SCAN": 8.7, "PBEsol": 11.2, "LDA": 11.9, "HSE06": 8.8}, "d31_pm_per_V": {"r²SCAN+rVV10": -3.7, "r²SCAN": -3.4, "PBEsol": -4.5, "LDA": -4.7, "HSE06": -3.4}, "d15_pm_per_V": {"r²SCAN+rVV10": -2.4, "r²SCAN": -2.2, "PBEsol": -2.9, "LDA": -3.0, "HSE06": -2.0}, "d33f_pm_per_V": {"r²SCAN+rVV10": 5.93, "r²SCAN": 5.56, "PBEsol": 6.71, "LDA": 6.92, "HSE06": 5.69}, "e31f_C_per_m2": {"r²SCAN+rVV10": -1.24, "r²SCAN": -1.14, "PBEsol": -1.36, "LDA": -1.5, "HSE06": -1.15}, "thickness_coupling_kt2_percent": {"r²SCAN+rVV10": 7.5, "r²SCAN": 6.6, "PBEsol": 8.1, "LDA": 9.1, "HSE06": 7.0}, "C33_GPa": {"r²SCAN+rVV10": 268, "r²SCAN": 269, "PBEsol": 248, "LDA": 258, "HSE06": 267}, "C11_GPa": {"r²SCAN+rVV10": 312, "r²SCAN": 310, "PBEsol": 294, "LDA": 311, "HSE06": 313}, "C12_GPa": {"r²SCAN+rVV10": 142, "r²SCAN": 138, "PBEsol": 139, "LDA": 149, "HSE06": 139}, "C13_GPa": {"r²SCAN+rVV10": 127, "r²SCAN": 124, "PBEsol": 126, "LDA": 136, "HSE06": 124}, "C44_GPa": {"r²SCAN+rVV10": 86, "r²SCAN": 87, "PBEsol": 79, "LDA": 82, "HSE06": 89}, "sound_speed_along_c_km_per_s": {"r²SCAN+rVV10": 8.35, "r²SCAN": 8.35, "PBEsol": 8.07, "LDA": 8.17, "HSE06": 8.34}, "gap_eV": {"r²SCAN+rVV10": 1.38, "r²SCAN": 1.39, "PBEsol": 1.18, "LDA": 1.14, "HSE06": 2.42}, "lattice_constants_A": {"r²SCAN+rVV10": [3.191, 5.061], "r²SCAN": [3.196, 5.073], "PBEsol": [3.193, 5.059], "LDA": [3.166, 5.013], "HSE06": [3.197, 5.063]}, "what_explains_them_in_r²SCAN+rVV10": {"c_over_a": 1.586, "mean_u": 0.3834, "least_and_most_buckling_of_a_column_A": [0.49, 0.68], "volume_per_cation_site_A3": 22.32, "density_g_per_cm3": 4.152, "by_element": {"Al": {"coordination": 3.9, "bond_A": 1.892, "bader_charge_e": 2.5, "born_charge_11_33_e": [2.75, 2.86], "shift_against_N_pm_per_MV_per_cm": 0.27, "shift_against_N_pm_per_percent_of_strain": 0.94}, "Zn": {"coordination": 3.9, "bond_A": 2.025, "bader_charge_e": 1.12, "born_charge_11_33_e": [1.91, 2.07], "shift_against_N_pm_per_MV_per_cm": 0.34, "shift_against_N_pm_per_percent_of_strain": 1.15}, "Ti": {"coordination": 3.9, "bond_A": 1.916, "bader_charge_e": 2.03, "born_charge_11_33_e": [3.55, 3.81], "shift_against_N_pm_per_MV_per_cm": 0.3, "shift_against_N_pm_per_percent_of_strain": 1.61}, "N": {"coordination": 3.8, "bond_A": 1.923, "bader_charge_e": -2.04, "born_charge_11_33_e": [-2.74, -2.9]}}, "largest_shear_stress_that_the_held_shape_leaves_GPa": 0.7, "effective_polar_frequency_11_33_per_cm": [591, 522], "ions'_part_of_the_permittivity_33": {"linear": 7.09, "between fields of ±1 MV/cm": 7.08}, "with_the_ions_clamped": {"e33_C_per_m2": -0.84, "C33_GPa": 399}, "ions'_part_of_e33_C_per_m2": {"linear": 2.43, "between strains of ±0.5%": 2.44}}}}, "changes": {"from": "AlN, stress-free", "the wurtzite phase's static permittivity along c": {"r²SCAN+rVV10": 4.05, "r²SCAN": 4.08, "PBEsol": 4.48, "LDA": 4.43, "HSE06": 3.82, "methods_agree_on_the_sign": "yes"}, "the wurtzite phase's e33, in C/m²": {"r²SCAN+rVV10": 0.08, "r²SCAN": 0.04, "PBEsol": 0.08, "LDA": 0.15, "HSE06": -0.01, "methods_agree_on_the_sign": "too close to tell"}, "the wurtzite phase's d33 with its plane clamped, in pm/V": {"r²SCAN+rVV10": 2.01, "r²SCAN": 1.75, "PBEsol": 2.23, "LDA": 2.49, "HSE06": 1.67, "methods_agree_on_the_sign": "yes"}, "the wurtzite phase's thickness coupling kt², in %": {"r²SCAN+rVV10": 0.7, "r²SCAN": 0.2, "PBEsol": 0.5, "LDA": 1.2, "HSE06": -0.1, "methods_agree_on_the_sign": "too close to tell"}, "the wurtzite phase's C33, in GPa": {"r²SCAN+rVV10": -116, "r²SCAN": -115, "PBEsol": -106, "LDA": -113, "HSE06": -114, "methods_agree_on_the_sign": "yes"}}, "r²SCAN+rVV10_structure_of_the_wurtzite_phase": {"cell_A": [[9.574, 0.0, 0.0], [0.0, 11.055, 0.0], [0.0, 0.0, 10.122]], "fractional_positions": {"Al": "0.9977 0.0046 0.0039; 0.1649 0.2468 0.0008; 0.9968 0.0046 0.5037; 0.1643 0.2468 0.5058; 0.0007 0.1704 0.7504; 0.1636 0.4119 0.7452; 0.9960 0.6654 0.2543; 0.9977 0.4979 0.5067; 0.9969 0.6618 0.7448; 0.3280 0.1656 0.2524; 0.5014 0.4127 0.2520; 0.4979 0.2471 0.5037; 0.4999 0.9237 0.2549; 0.5010 0.9220 0.7479; 0.8355 0.2472 0.9923; 0.6713 0.0010 0.5017; 0.8370 0.2468 0.5060; 0.6666 0.1692 0.7478; 0.8309 0.4150 0.7471; 0.6655 0.4972 0.9949; 0.8367 0.9191 0.2571; 0.6686 0.4946 0.5056; 0.8356 0.7517 0.5007; 0.6724 0.6627 0.7489", "Zn": "0.0089 0.1613 0.2546; 0.1672 0.4079 0.2531; 0.1646 0.9263 0.2501; 0.1688 0.9209 0.7520; 0.3346 0.0017 0.0052; 0.3280 0.0084 0.5052; 0.3346 0.1643 0.7467; 0.5018 0.4127 0.7488; 0.3295 0.4975 0.0006; 0.3332 0.6681 0.7447; 0.6699 0.0015 0.0004; 0.8317 0.7548 0.9987", "Ti": "0.0003 0.4982 0.9932; 0.1616 0.7555 0.9965; 0.1614 0.7547 0.5017; 0.4976 0.2500 0.9936; 0.5037 0.7538 0.9921; 0.3315 0.6663 0.2405; 0.3310 0.4939 0.4978; 0.5036 0.7541 0.5024; 0.6680 0.1635 0.2481; 0.8356 0.4134 0.2490; 0.6700 0.6672 0.2480; 0.8361 0.9183 0.7488", "N": "0.9861 0.9951 0.1858; 0.1740 0.2455 0.1831; 0.9979 0.1675 0.4531; 0.1597 0.4167 0.4532; 0.9896 0.0091 0.6900; 0.1562 0.2535 0.6899; 0.9991 0.1680 0.9397; 0.1573 0.4113 0.9352; 0.9907 0.5053 0.1869; 0.1584 0.7367 0.1906; 0.9928 0.6609 0.4415; 0.1506 0.9135 0.4505; 0.9959 0.4975 0.6937; 0.1528 0.7439 0.6846; 0.0018 0.6610 0.9325; 0.1555 0.9159 0.9522; 0.3448 0.0039 0.2045; 0.5009 0.2500 0.1946; 0.3315 0.1817 0.4377; 0.5089 0.4137 0.4396; 0.3419 0.9920 0.6952; 0.5122 0.2456 0.6836; 0.3320 0.1761 0.9481; 0.5049 0.4164 0.9519; 0.3448 0.5039 0.2082; 0.5054 0.7563 0.1925; 0.3352 0.6689 0.4372; 0.5167 0.9112 0.4406; 0.3236 0.4952 0.6805; 0.5167 0.7541 0.6880; 0.3324 0.6762 0.9505; 0.5058 0.9095 0.9331; 0.6690 0.9970 0.2045; 0.8257 0.2551 0.1824; 0.6704 0.1663 0.4399; 0.8341 0.4138 0.4418; 0.6675 0.0037 0.6889; 0.8324 0.2520 0.6931; 0.6704 0.1738 0.9365; 0.8301 0.4148 0.9396; 0.6669 0.4985 0.1899; 0.8331 0.7506 0.2053; 0.6716 0.6620 0.4402; 0.8339 0.9158 0.4469; 0.6782 0.5049 0.6875; 0.8346 0.7454 0.6881; 0.6636 0.6581 0.9374; 0.8429 0.9221 0.9322"}}, "run_times": ["one phase's search with PET-MAD, and its r²SCAN+rVV10 relaxations in our DFT code, 2 runs (96 atoms): 131 to 144 s each on 8 vCPUs (AMD EPYC).", "r²SCAN+rVV10 relaxations and responses to fields and strains, for 1 phase, in our DFT code (96 atoms): 100 s on one H200.", "the phases relaxed again in r²SCAN, in our DFT code, with steps from PET-MAD (96 atoms): 66 s on 8 vCPUs (AMD EPYC).", "r²SCAN relaxations and responses to fields and strains, for 1 phase, in our DFT code (96 atoms): 41 s on one H200.", "the phases relaxed again in PBEsol, in our DFT code, with steps from PET-MAD (96 atoms): 68 s on 8 vCPUs (AMD EPYC).", "PBEsol relaxations and responses to fields and strains, for 1 phase, in our DFT code (96 atoms): 39 s on one H200.", "the phases relaxed again in LDA, in our DFT code, with steps from PET-MAD (96 atoms): 57 s on 8 vCPUs (AMD EPYC).", "LDA relaxations and responses to fields and strains, for 1 phase, in our DFT code (96 atoms): 51 s on one H200.", "HSE06 relaxations and responses to fields and strains, for 1 phase, in our DFT code (96 atoms): 169 s on one H200."]}